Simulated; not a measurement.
{"formula": "CaYO2(O2)", "space_group": "Cm", "property": "a calculation that gave no result", "of": {"calculation": "a switching path"}, "method": {"name": "a switching path, for the crystal as relaxed in r²SCAN", "program": "The DFT code for the ground state"}, "notes": ["The remaining notes are on the crystal's structure and ground state.", "Where the moments lie on non-metals, the gap in r²SCAN can be far narrower than a hybrid functional's.", "r²SCAN can choose the wrong magnetic order, or give one to a crystal that really has none."], "structure": {"cell": {"a": 6.779, "b": 3.711, "c": 6.678, "beta": 96.44}, "sites": [["Ca", "2a", 0, 0, 0], ["Y", "2a", 0.3694, 0, 0.4048], ["O", "2a", 0.0413, 0, 0.3717], ["O", "2a", 0.3343, 0, 0.0804], ["O", "2a", 0.598, 0, 0.7319], ["O", "2a", 0.7768, 0, 0.6678]], "relaxed_in": "r²SCAN", "starting_structure": "a calculated one from the Alexandria database"}, "ground_state": {"method": "r²SCAN", "program": "dft", "energy_above_hull_meV_per_atom": 104, "magnetic_order": "antiferromagnetic"}, "notes_on_the_results": {"notes": ["The polarisation would be the change from a reference, a non-polar structure halfway to the reversed crystal, and each one that DFT was given couldn't be relaxed, or changed too far as it relaxed. The search found only far references, which take a large shear, or a shift of over 1.2 Å for some atom or 0.56 Å as a root mean square. A real crystal may well not switch by so long a route. Of four far references that were found, DFT was given only the nearest two."]}, "run_times": {"this_calculation": ["The learned potential PET-OMat, screening of polarisation-switching paths (12 atoms, 4 paths): 15 s on 4 vCPUs (Intel Xeon).", "r²SCAN relaxation, 5 runs (12 atoms, spin-polarised): from 9 s (120 k-points, 2 steps) to 1.8 min (128 k-points, 21 steps) on 16 vCPUs (AMD EPYC), summing to 3.9 min.", "r²SCAN single point, 2 runs (12 atoms, spin-polarised): 12 s (270 k-points) and 21 s (240 k-points) on 16 vCPUs (AMD EPYC).", "Together these used 72 vCPU-minutes."]}}